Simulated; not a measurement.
{"material": "Pm-3m ScAl₃(100) on Pm-3m VTc(110)", "family": "joints between two conductors", "design": {"substrate": "VTc", "film": "ScAl3", "fit": 1}, "method": "One abrupt interface between two stoichiometric slabs in vacuum, at 0 K, with the film strained to the substrate. Indices are on the axes of each space group's standard setting. Each crystal was relaxed beforehand in r²SCAN+rVV10 in VASP. The learned potential PET-MAD ranked its faces and endings, and with D3 chose the arrangement, and but for magnetic metals and some other magnets set the film's thinning and inner displacements and each slab's far face, which DFT holds as they are. r²SCAN+rVV10 in our DFT code (PAW, 480 eV, dipole correction) relaxed up to 6 Å on each side of the interface, and the same atoms of each slab alone, for up to three pairs of endings. The values are those of the pair with the highest work of separation less the cost of its two cuts, which is the potential's less what the bare slabs gain in DFT.", "check_against_measurements": {"summary": "The works were compared with published values for 30 pairs. The 6 pairs of solid elements, whose values rest on estimated surface energies, were 0.27 J/m² off (root mean square), but the 24 of a metal on a carbide, nitride or boride, mostly measured as liquid drops and then raised by 28% (the median by which the solid metals' calculated surface energies exceed their liquids' measured surface tensions), were 1.3 J/m² too high on average, and their differences hardly beat predicting none (1.15 against 1.26 J/m²). The work functions of 41 faces, nearly all of elements, were 0.31 eV off, and 0.11 eV too low on average. Works between other compounds, and the distance, are unchecked. About a fifth of the library was added after this comparison: most of its magnets, ordered alloys and semimetals, every crystal of over 24 atoms, and those with Pr, Nd or a noble gas.", "properties": {"work of separation": {"bar": "missed, with an error in a change of 1.18 J/m², against a bar of 0.45 and 1.44 for predicting no change", "least_change_taken_as_resolved": "1.45 J/m²"}, "contact potential": {"bar": "missed, with an error in a change of 0.41 eV, against a bar of 0.30 and 0.82 for predicting no change", "least_change_taken_as_resolved": "0.45 eV"}}}, "warnings": ["Nothing tests how far the two crystals would react in time, or whether this interface could be grown. Other faces, endings or oxygen contents can give very different values."], "caution": "Some of these results are doubtful; see the notes after them.", "substrate": {"formula": "VTc", "space_group": "Pm-3m", "lattice_lengths_A": [3.003, 3.003, 3.003], "face": "(110)", "cells_in_the_ending": 1, "outer_planes_before_relaxing": "VTc, VTc at 2.1 Å", "on_the_relaxed_bare_face": "each element's outermost atom lies at a depth of 0.0 Å for Tc and 0.0 Å for V", "bare_work_function_eV": 4.83}, "film": {"formula": "ScAl3", "space_group": "Pm-3m", "lattice_lengths_A": [4.079, 4.079, 4.079], "face": "(100)", "cells_in_the_ending": 1, "outer_planes_before_relaxing": "Al₂, ScAl at 2.0 Å", "on_the_relaxed_bare_face": "each element's outermost atom lies at a depth of 0.0 Å for Al and 2.1 Å for Sc", "note": "The lattice lengths are the unstrained crystal's, and the bare levels the strained film's.", "bare_work_function_eV": 4.5}, "fit": "3 cells of ScAl₃(100) on 4 of VTc(110), with [011] along [001], in 51.0 Å² and 84 atoms; the film is strained by +4.1% and −1.8% in the plane and −0.7% along its normal", "values": {"work_of_separation_J_per_m2": 4.14, "shortest_distance_across_A": 2.61, "contact_potential_eV": -0.33}, "standard_errors": {}, "definitions": {"work_of_separation_J_per_m2": "The energy to part the interface into two relaxed slabs, with the film still strained.", "shortest_distance_across_A": "The shortest distance between an atom of the substrate and one of the film.", "contact_potential_eV": "The film's work function less the substrate's, on the bare faces that join."}, "search": ["the learned potential PET-MAD, with D3's dispersion, relaxed 32 placings of 2 pairs of endings, and has a work of separation of 4.38 J/m² for this one", "VTc ends, before relaxing and in one cell of its face, in VTc, VTc at 2.1 Å", "ScAl₃ ends, before relaxing and in one cell of its face, in Al₂, ScAl at 2.0 Å"], "other_endings": ["in the same DFT with ScAl₃ ending in ScAl, Al₂ at 2.0 Å, which ranks 0.55 J/m² behind: contact potential −1.01 eV and work of separation 3.55 J/m², with a bare work function of 3.83 eV for ScAl₃ and Al–Tc nearest across (its joined cell's furthest atom, of Al, moved 1.11 Å)"], "bonding": "shortest distance across 2.61 Å (Al–V, the film's atom first); contacts within 1.17 times their covalent radii and 0.7 Å of both atoms' shortest: Al–V 15.7 per nm² at 2.61–2.77 Å, Al–Tc 23.5 per nm² at 2.63–2.95 Å", "structure": {"cell_A": [[-6.006, 0.0, 0.0], [-3.003, -8.494, 0.0], [0.0, 0.0, 36.0]], "symbols": "V Tc V Tc V Tc V Tc V Tc V Tc V Tc V Tc V Tc V Tc V Tc V Tc V Tc V Tc V Tc V Tc V Tc V Tc V Tc V Tc V Tc V Tc V Tc V Tc Sc Al Al Al Sc Al Al Al Sc Al Al Al Sc Al Al Al Sc Al Al Al Sc Al Al Al Sc Al Al Al Sc Al Al Al Sc Al Al Al", "substrate_atoms": 48, "positions_from_the_learned_potential_A": [[-6.0, -2.13, 6.57], [-4.5, -4.25, 6.6], [-6.0, -4.25, 8.6], [-4.5, -2.13, 8.62], [-6.01, -2.12, 10.72], [-4.5, -4.25, 10.71], [-6.01, -4.25, 12.8], [-4.51, -2.12, 12.82], [-6.01, -2.11, 14.9], [-4.51, -4.26, 14.89], [-6.01, -4.24, 16.92], [-4.51, -2.15, 17.0], [-3.0, -2.13, 6.57], [-7.5, -4.25, 6.6], [-3.0, -4.25, 8.6], [-1.5, -2.13, 8.62], [-3.0, -2.12, 10.72], [-7.51, -4.25, 10.71], [-3.01, -4.25, 12.8], [-1.5, -2.11, 12.82], [-3.01, -2.11, 14.91], [-1.5, -4.24, 14.89], [-3.01, -4.24, 16.92], [-1.5, -2.15, 17.05], [-6.0, -6.37, 6.57], [-1.49, -0.0, 6.6], [-3.0, -0.0, 8.6], [-4.5, -6.37, 8.62], [-6.01, -6.37, 10.72], [-1.5, -0.0, 10.71], [-6.01, -8.49, 12.81], [-4.51, -6.38, 12.82], [-6.01, -6.38, 14.91], [-4.51, -8.49, 14.98], [-3.0, -0.0, 17.04], [-4.51, -6.34, 17.05], [-3.0, -6.37, 6.57], [-4.5, -0.0, 6.6], [-6.0, -0.0, 8.6], [-7.51, -6.37, 8.62], [-3.0, -6.37, 10.72], [-4.5, -0.0, 10.71], [-3.01, -8.49, 12.81], [-7.51, -6.38, 12.82], [-3.0, -6.38, 14.91], [-4.51, -0.0, 14.96], [-3.0, -8.49, 17.04], [-7.51, -6.34, 17.0], [-1.51, -0.0, 29.42], [-4.51, -0.0, 29.43], [-6.01, -7.08, 27.42], [-3.01, -1.42, 27.42], [-1.5, -0.01, 25.37], [-4.51, -0.01, 25.37], [-5.98, -7.12, 23.32], [-2.98, -1.39, 23.32], [-1.51, -0.01, 21.14], [-4.51, -0.01, 21.13], [-6.04, -6.68, 19.14], [-3.04, -1.82, 19.13], [-4.51, -2.83, 29.42], [-1.51, -2.83, 29.43], [-6.01, -1.42, 27.42], [-6.01, -4.25, 27.42], [-4.51, -2.84, 25.37], [-1.5, -2.84, 25.37], [-6.04, -1.39, 23.32], [-6.01, -4.25, 23.37], [-4.51, -2.82, 21.46], [-1.51, -2.86, 21.38], [-5.97, -1.82, 19.13], [-4.51, -4.26, 19.01], [-7.52, -5.67, 29.42], [-4.51, -5.66, 29.43], [-3.0, -4.25, 27.42], [-3.01, -7.08, 27.42], [-7.51, -5.67, 25.37], [-4.51, -5.67, 25.37], [-3.01, -4.25, 23.37], [-3.04, -7.12, 23.32], [-7.51, -5.69, 21.46], [-4.51, -5.65, 21.38], [-1.5, -4.24, 19.01], [-2.97, -6.68, 19.13]], "relaxed_positions_A": [[-6.0, -2.13, 6.57], [-4.5, -4.25, 6.6], [-6.0, -4.25, 8.6], [-4.5, -2.13, 8.62], [-6.01, -2.12, 10.72], [-4.5, -4.25, 10.71], [-6.01, -4.25, 12.83], [-4.5, -2.12, 12.84], [-6.0, -2.11, 14.94], [-4.5, -4.26, 14.93], [-6.01, -4.25, 16.94], [-4.51, -2.13, 17.06], [-3.0, -2.13, 6.57], [-7.5, -4.25, 6.6], [-3.0, -4.25, 8.6], [-1.5, -2.13, 8.62], [-3.0, -2.12, 10.72], [-7.51, -4.25, 10.71], [-3.0, -4.25, 12.83], [-1.5, -2.12, 12.84], [-3.01, -2.11, 14.94], [-1.5, -4.24, 14.93], [-3.0, -4.25, 16.94], [-1.5, -2.14, 17.1], [-6.0, -6.37, 6.57], [-1.49, -0.0, 6.6], [-3.0, -0.0, 8.6], [-4.5, -6.37, 8.62], [-6.01, -6.37, 10.72], [-1.5, -0.0, 10.71], [-6.01, -8.49, 12.83], [-4.51, -6.38, 12.84], [-6.01, -6.38, 14.94], [-4.51, -8.5, 14.98], [-2.99, -0.0, 17.07], [-4.51, -6.36, 17.1], [-3.0, -6.37, 6.57], [-4.5, -0.0, 6.6], [-6.0, -0.0, 8.6], [-7.51, -6.37, 8.62], [-3.0, -6.37, 10.72], [-4.5, -0.0, 10.71], [-3.0, -8.5, 12.83], [-7.51, -6.38, 12.84], [-3.0, -6.38, 14.94], [-4.51, -0.0, 14.98], [-3.02, -8.49, 17.07], [-7.51, -6.36, 17.06], [-1.51, 0.0, 29.52], [-4.51, 0.0, 29.53], [-6.01, -7.08, 27.52], [-3.01, -1.41, 27.52], [-1.51, -0.0, 25.46], [-4.51, -0.0, 25.47], [-5.99, -7.11, 23.42], [-2.99, -1.39, 23.41], [-1.5, -0.0, 21.23], [-4.51, -0.0, 21.24], [-6.03, -6.75, 19.21], [-3.03, -1.76, 19.21], [-4.51, -2.83, 29.52], [-1.51, -2.83, 29.53], [-6.01, -1.41, 27.52], [-6.01, -4.25, 27.52], [-4.51, -2.84, 25.46], [-1.5, -2.84, 25.47], [-6.03, -1.39, 23.42], [-6.01, -4.25, 23.45], [-4.51, -2.82, 21.5], [-1.51, -2.86, 21.43], [-5.99, -1.75, 19.21], [-4.52, -4.28, 19.08], [-7.52, -5.66, 29.52], [-4.51, -5.66, 29.53], [-3.01, -4.24, 27.52], [-3.01, -7.08, 27.52], [-7.51, -5.67, 25.46], [-4.51, -5.67, 25.47], [-3.01, -4.25, 23.45], [-3.03, -7.11, 23.41], [-7.51, -5.69, 21.5], [-4.51, -5.64, 21.43], [-1.49, -4.22, 19.08], [-2.98, -6.74, 19.21]], "largest_force_eV_per_A": 0.023}, "notes_on_the_results": {"warnings": ["The joined cell has rearranged, moving an atom of Al in ScAl₃ by 1.5 Å, and another search could end elsewhere."]}, "run_times": ["structure search with the learned potential PET-MAD and D3 (84 atoms): 106 s on 16 vCPUs (Intel Xeon).", "r²SCAN+rVV10 relaxation of a slab in our DFT code, 5 runs (36 to 84 atoms): 26 to 148 s each on 16 vCPUs (AMD EPYC, Intel Xeon).", "r²SCAN+rVV10 single point of a slab in our DFT code, 5 runs (36 to 84 atoms): 17 to 340 s each on 16 vCPUs (AMD EPYC, Intel Xeon)."]}